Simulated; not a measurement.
{"formula": "Ba2BrF3", "space_group": "P-3m1", "property": "refractive index and optical absorption", "method": {"name": "r²SCAN by independent particles, moved to HSE06's gap, without excitons, local fields, phonons or spin–orbit coupling", "program": "dft", "known_error": "In our tests on 54 crystals with direct gaps over 1.2 eV, it missed the refractive index measured below the gap by 3% on average, while Abbe numbers were about a quarter too high, and absorption near the edge was often only half the measured."}, "notes": ["The onsets rest on HSE06's gap, which is too narrow in such halides, and leave out excitons, which lower a real edge and so take back part of that error. In our tests on five, that gap lay from 1.5 eV under the measured edge of absorption to 0.3 above it.", "The remaining notes are on the crystal's structure and ground state.", "The gap of a halide in r²SCAN is typically 25 to 35% too narrow, by our tests."], "caution": "Some of these results are doubtful; see the notes after them.", "values": {"refractive_index_at_long_wavelengths": 1.68, "electronic_permittivity": 2.81, "refractive_index_at_589_nm": 1.7, "birefringence_at_long_wavelengths": 0.001, "birefringence_at_589_nm": 0.001, "abbe_number": 52, "onset_of_direct_absorption_at_1_per_μm_eV": 6.72, "onset_above_band_gap_eV": 0.01, "onset_of_direct_absorption_at_10_per_μm_eV": 7.21, "direct_absorption_at_589_nm_per_μm": 0, "efficiency_of_an_ideal_solar_cell_0.5_μm_thick_by_direct_absorption_percent": 0.0}, "structure": {"cell": {"a": 4.457, "c": 7.668}, "sites": [["Ba", "2d", "1/3", "2/3", 0.3073], ["Br", "1a", 0, 0, 0], ["F", "1b", 0, 0, 0.5], ["F", "2d", "1/3", "2/3", 0.658]], "relaxed_in": "r²SCAN", "starting_structure": "a calculated one from the Alexandria database"}, "ground_state": {"method": "r²SCAN", "program": "dft", "energy_above_hull_meV_per_atom": 33, "magnetic_order": "none"}, "notes_on_the_results": {"notes": ["Every transition is moved up by 0.60 eV, which makes the least direct gap 6.70 eV, as in HSE06. That is also its band gap.", "The transition across r²SCAN's least direct gap, at Γ, is allowed: its Kane energy 2|p|²/m is 6.12 eV, as a mean over polarisations (9.2 across c and 0.00 along c). That is summed over the 2 transitions within about 0.03 eV of the lowest.", "Some polarisation reaches 1 per μm at 6.71 eV, and at 7.16 eV all of them do, a spread of 0.46 eV. By axis, it is first reached at 6.71 eV across c and 7.16 eV along c.", "Up to 14 eV, the mean ε₂, smoothed by 0.1 eV, has peaks of 4.8 at 9.2 eV and 2.8 at 12.5 eV.", "Spin–orbit coupling, which is left out, narrows the least direct gap by 0.17 eV, and may move the onsets by as much."]}, "run_times": {"this_property": ["HSE06 single point with band energies (6 atoms, 75 k-points, bands at 4 k-points): 15 s on 16 vCPUs (Intel Xeon).", "r²SCAN single point with independent-particle optics (6 atoms, 196 k-points, 62 bands, k·p interpolation between the k-points): 23 s on 4 vCPUs (Intel Xeon).", "r²SCAN single point with independent-particle optics (6 atoms, 196 k-points, 1 k-point for the optics, 27 empty bands): 8 s on 4 vCPUs (Intel Xeon).", "Together these used 6.1 vCPU-minutes."]}}